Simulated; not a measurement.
{"formula": "KAg5S3", "space_group": "P-62c", "property": "point defect", "of": {"defect": "F on S's site", "site": ["S", "6h", 0.0895, 0.8728, 0.25]}, "method": {"name": "r²SCAN supercell at one k-point, searched from several starting structures in PBEsol, corrected for its size, and set against HSE06's band edges", "program": "VASP 6.6.1, with our DFT code for the band edges and the permittivity, and pydefect 0.10.1 for the correction"}, "notes": ["Aligned by the mean electrostatic potential, HSE06's valence-band top lies 0.45 eV below r²SCAN's, and its conduction-band bottom 0.03 eV below r²SCAN's, whose gap is 0.79 eV with the supercell's settings. Unless it is said below, a deep level stays put while those edges move, so its depth changes by that edge's shift.", "F₂ is taken as no richer than at 1000 K and 1 bar, and all else is at 0 K.", "Only the nearest neighbours are listed, so longer bonds may be left out.", "The remaining notes are on the crystal's structure and ground state.", "r²SCAN puts Cu's and Ag's filled d levels too high, so such a compound's gap is typically 0.6 to 1.1 eV too narrow, and can close."], "values": {"host_band_gap_eV": 1.21, "stable_charges": [1, 0], "transition_levels": [{"charges": "+1/0", "above_valence_band_eV": 1.18, "below_conduction_band_eV": 0.03, "kind": "shallow donor"}], "formation_energy_with_fermi_level_at_valence_band_top_eV": {"+1": 0.76, "0": 1.94, "-1": 3.36}, "formation_energy_with_fermi_level_in_mid_gap_eV": 1.36, "growth_for_these_energies": {"favours_the_defect": "most", "chemical_potentials_from_elements_at_0_K_eV": {"F": -3.33, "S": -0.38}, "in_equilibrium_with": ["elemental Ag", "solid Ag₂S from the Materials Project", "solid KF from the Materials Project"]}}, "structure": {"cell": {"a": 13.358, "c": 7.929}, "sites": [["K", "2a", 0, 0, 0], ["K", "4f", "1/3", "2/3", 0.0006], ["Ag", "6g", 0.475, 0, 0], ["Ag", "6h", 0.3085, 0.0036, 0.25], ["Ag", "6h", 0.3574, 0.3579, 0.25], ["Ag", "12i", 0.1541, 0.8208, 0.0004], ["S", "6h", 0.0895, 0.8728, 0.25], ["S", "6h", 0.1167, 0.5397, 0.25], ["S", "6h", 0.449, 0.2239, 0.25]], "relaxed_in": "r²SCAN", "starting_structure": "a measured one from the Crystallography Open Database"}, "ground_state": {"method": "r²SCAN", "program": "our DFT code", "energy_above_hull_meV_per_atom": 0, "magnetic_order": "none"}, "notes_on_the_results": {"notes": ["Charges from +1 to −1 were calculated, in a supercell of 108 atoms whose images lie 13.4 Å apart. There, at one mean-value k-point, away from Γ, VASP relaxed 14 defect structures with PBEsol, and then, with r²SCAN, the best at each charge that the defect held. A relaxation stops, often at its first step in the second functional, once it is predicted to gain under 4 meV more in the first or 8 meV in the second, and that gain is counted. One that runs out of steps may have up to 50 meV left. The size correction (after Kumagai and Oba) uses a static permittivity of 8.8 to 10.4 by axis. Of three sites it is on the one that is lowest at a charge of +1, by 0.06 and 0.11 eV in PBEsol. Its other charges were started only there, and on another site its levels may differ.", "The level (+1/0) is shallow: no deeper state of its electron was found by a search that began in PBEsol, and a hydrogen-like model with a calculated band mass of 0.18 free-electron masses binds it by roughly 0.026 eV. No negative state was found to be stable in the gap (though the crossing (+1/−1) lies only 0.10 eV inside the conduction band).", "At a charge of +1, it has 2 Ag at 2.23 Å and 2 K at 2.88 Å, where S had 4 Ag at 2.40 to 2.69 Å and 2 K at 3.21 Å (of which 2 Ag are now 3.28 to 3.46 Å away), and one Ag atom has moved 0.9 Å away from the defect's site.", "At a charge of −1 it or the atoms near it can rearrange, but the best such structure that was found misses being stable by 0.22 eV where it comes nearest: it has 3 Ag at 2.42 to 2.58 Å and 2 K at 2.51 to 2.65 Å, where S had 4 Ag at 2.40 to 2.69 Å and 2 K at 3.21 Å (of which 2 Ag are now 3.48 to 4.29 Å away), and lies 1.6 Å off the site, and one K atom has moved 0.8 Å towards the defect's site."], "on_the_method": {"known_error": "Twenty donors' levels were 0.15 eV from measured ones on average, but the seven deeper than 0.1 eV were 0.4 off and the worst 1.4; formation energies were 0.5 eV off for Schottky and Frenkel pairs, nearly all in halides, and a like calculation of neutral oxygen vacancies was 0.8 eV off."}}, "run_times": {"this_property": ["Our DFT code, r²SCAN single point (54 atoms, 12 k-points): 67 s on 4 vCPUs (Intel Xeon).", "Our DFT code, HSE06 single point, 2 runs (54 atoms, 12 k-points): 7.3 to 8.2 min each on 32 vCPUs (Intel Xeon).", "Our DFT code, r²SCAN single point with band energies (54 atoms, 36 k-points, bands at 4 k-points): 53 s on 16 vCPUs (Intel Xeon).", "Our DFT code, r²SCAN DFPT Γ-point phonons, permittivity and Born charges with their ground state (54 atoms, 36 k-points, 96-point k-mesh for the density and further k-points of its own for the field's response): 31 min on 16 vCPUs (Intel Xeon).", "pydefect, finite-size charge corrections, 13 runs: 1 to 5 s each on 4 vCPUs (AMD EPYC), summing to 42 s.", "Its runs, timed or not, include those on the perfect crystal, and any on an element, but not those behind its hull of competing phases."]}}